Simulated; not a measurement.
{"formula": "As", "space_group": "P-3m1", "property": "optical response and colour of a metal", "method": {"name": "r²SCAN+rVV10", "program": "dft", "known_error": "In our tests on 21 metals, its reflectance near 633 nm missed the measured one by 4 percentage points in the median, but by 19 to 28 in copper, TiN and AuAl₂, and in an earlier test by 38 in VN."}, "notes": ["The spectrum is that of independent particles, without local fields or spin–orbit coupling. The free electrons' damping isn't calculated, but taken as 0.1 eV. The transitions between bands are smeared by 0.1 eV, and their lifetimes, which would smooth peaks and dips, are left out.", "A reflectance is a flat surface's at normal incidence, and the colour is that of its mirror reflection in daylight. They and ε are means over polarisations. The film is free-standing and has that mean ε, and the sunlight is AM1.5G. The sphere is far smaller than the wavelength, and a value for a range is a mean over photon energy.", "Local fields would change ε most for light polarised perpendicular to its layers.", "The lowest plasmon is taken as the first energy at which ε₁ rises through zero with an ε₂ under 2, or under 5 if that zero is sharp. The strongest peak of energy loss can lie far higher."], "structure": {"cell": {"a": 3.586, "c": 4.535}, "sites": [["As", "2d", "1/3", "2/3", 0.1506]], "relaxed_in": "r²SCAN+rVV10", "starting_structure": "a calculated one from the Alexandria database"}, "values": {"unscreened_plasma_energy_of_free_electrons_eV": 1.68, "least_unscreened_plasma_energy_over_polarisations_eV": 1.6, "polarisation_of_plasmon_and_onset": "along c", "lowest_plasmon_eV": 0.57, "interband_onset_eV": 1.5, "width_of_clear_window_above_plasmon_eV": 0.94, "reflectance_percent": {"450 nm": 39, "550 nm": 36, "633 nm": 35, "650 nm": 35}, "permittivity_at_633_nm": {"ε1": 14, "ε2": 3.7}, "interband_ε2": {"0.5 eV": 0.0, "0.75 eV": 0.0, "1 eV": 0.01, "1.25 eV": 0.07, "1.5 eV": 0.84, "2 eV": 3.7, "3 eV": 11, "5 eV": 12}, "colour_CIELAB": {"L*": 66, "a*": 1, "b*": -4, "C*": 4}, "sunlight_absorbed_by_an_opaque_piece_percent": 66, "daylight_through_a_10_nm_film_percent": 48, "width_of_hyperbolic_range_eV": 0.02, "absorption_of_a_small_sphere_in_water_um2_per_um3": {"400 to 700 nm": 4.0, "700 to 1350 nm": 0.61}, "mean_interband_ε2_from_800_to_2500_nm": 0.13}, "ground_state": {"method": "r²SCAN+rVV10", "program": "dft", "energy_above_hull_meV_per_atom": 6, "magnetic_order": "none"}, "notes_on_the_results": {"notes": ["The free electrons' plasma energy is 1.68 eV (1.6 across c and 1.8 along c). The plasmon is given for light polarised along c, where the crystal conducts best. With the transitions between bands, the lowest plasmon lies at 0.57 eV, where that polarisation's ε₁ rises through zero and ε₂, with the free electrons' part, is 1.8. By axis, the lowest plasmons are: none under 8 eV (a zero at 0.43 eV is too damped) across c and 0.57 eV along c.", "Up to 8 eV, the mean ε₂ of the transitions between bands has a local peak of 25 at 3.8 eV. For light polarised along c, the ε₂ of the transitions between bands first reaches 1 at 1.50 eV. It stays under 1 from the plasmon up to 1.50 eV, which is a clear window of 0.94 eV.", "At 633 nm, depending on the polarisation, it reflects 37% across c and 31% along c, a contrast of 6 points.", "The absorption of a small sphere of it in water has no strong, clear peak between 0.5 and 5 eV, but rises to 33 μm² per μm³ by 5 eV. The sphere's plasmon needs ε₁ near −3.5 and a small ε₂.", "From 4.04 eV to 5.97 eV, ε₁ is negative for one polarisation and positive for another, and that is the widest of several such stretches. But to count as hyperbolic it has to be larger in size than ε₂ in both, and no such range is 0.05 eV wide. Within that stretch it comes nearest at 4.97 eV, where ε is −8.5 + 13i across c and 6.8 + 11i along c.", "The remaining notes are on the crystal's structure and ground state.", "The crystal lies 6 meV per atom above another structure of this formula, a measured one (COD 9013006) in space group Cmce."]}, "run_times": {"this_property": ["r²SCAN+rVV10 single point with independent-particle optics (2 atoms, 1,152 k-points, 31 bands, k·p interpolation between the k-points): 17 s on 4 vCPUs (Intel Xeon)."]}}